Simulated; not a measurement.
{"formula": "Ba2P2S6", "space_group": "P2_1/c", "property": "effective masses", "method": {"name": "r²SCAN+rVV10 without spin–orbit coupling or phonons, as the bare bands' conductivity masses, averaged over each edge's carriers at 300 K", "program": "The DFT code and BoltzTraP2 26.3.1", "known_error": "In our tests against HSE06 with spin–orbit coupling, r²SCAN's mean masses were 8% off for the electrons of 12 semiconductors and 13% off for the holes of nine, which were mostly too light."}, "notes": ["A carrier's mass is the harmonic mean over directions.", "The distance to the next band is the least at one k-point, among the states within 0.1 eV of the edge.", "Coordinates of k are in the reciprocal axes of the conventional cell.", "The remaining notes are on the crystal's structure and ground state.", "The gap in r²SCAN+rVV10 is typically 20 to 30% too narrow, by our tests."], "structure": {"cell": {"a": 6.737, "b": 7.566, "c": 11.957, "beta": 123.18}, "sites": [["Ba", "4e", 0.2101, 0.0933, 0.2497], ["P", "4e", 0.1067, 0.6155, 0.0609], ["S", "4e", 0.1371, 0.2054, 0.9624], ["S", "4e", 0.283, 0.7024, 0.9784], ["S", "4e", 0.3136, 0.5268, 0.2507]], "relaxed_in": "r²SCAN+rVV10", "starting_structure": "a measured one from the Crystallography Open Database"}, "values": {"electron_mass_mₑ": 1.4, "electron_masses_by_direction_mₑ": {"at 25° from the normal to the ab plane": 0.85, "along b": 1.7, "at 25° from a": 2.4}, "electron_density_of_states_mass_mₑ": 4.0, "effective_density_of_conduction_states_at_300_K_per_cm3": 2e+20, "conduction_bottom_at": "zone-boundary point k = (0.5, 0, 0)", "distance_to_the_next_conduction_band_eV": 0.0, "hole_mass_mₑ": 2.3, "hole_masses_by_direction_mₑ": {"at 11° from c": 1.4, "along b": 2.7, "at 11° from the normal to the bc plane": 5.0}, "hole_density_of_states_mass_mₑ": 3.4, "effective_density_of_valence_states_at_300_K_per_cm3": 1.6e+20, "valence_top_at": "zone-boundary point k = (0.5, 0, 0)", "distance_to_the_next_valence_band_eV": 0.0}, "ground_state": {"method": "r²SCAN+rVV10", "program": "dft", "energy_above_hull_meV_per_atom": 0, "magnetic_order": "none"}, "run_times": {"this_property": ["r²SCAN+rVV10 single point with band energies, 6 runs (20 atoms, 24 k-points): from 8 s (bands at 35 k-points) to 60 s (bands at 227 k-points) on 16 vCPUs (AMD EPYC), summing to 4.0 min.", "BoltzTraP2, band interpolation and Boltzmann transport (20 atoms, 10 bands, 658 irreducible k-points): 9 s on 4 vCPUs (AMD EPYC).", "Together these used 64 vCPU-minutes."]}}